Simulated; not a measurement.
{"material": "amorphous Y₅₆Si₄₄ oxynitride with 5% N", "family": "amorphous high-κ oxides", "design": {"base": "Y", "second": "Si", "second_percent": 44, "third": null, "third_percent": 0, "fourth": null, "fourth_percent": 0, "nitrogen": 5}, "nominal_atomic_percent": {"N": 3.13, "O": 59.53, "Si": 16.43, "Y": 20.91}, "method": "One cell of this glass, which learned potentials quenched from the melt and DFT then relaxed. One cell's values scatter about the glass's. Springs kept the hot anions from pairing. So fast a quench leaves more disorder than a real glass has, and the composition may really crystallise or unmix. VASP then calculated the cells in r²SCAN+rVV10 at one k-point, without spin. A cell counts as relaxed if no force is over 0.15 eV/Å. A learned potential proposes how the ions follow a strain or a field, and directions in which it slides are pinned. That can leave one cell's modulus a fifth too high. The moduli are Voigt's averages, an upper bound. Neighbours are counted within 1.32 times the cation's usual distance to its three nearest anions, and their means are over the cations. The mean bond length averages each kind of bond's median. The formation energy is from the elements' crystals and molecules, whose runs had their own cutoff and k-meshes, with no correction. The electrons' responses are plain r²SCAN's. The spectrum is of independent electrons on a finer mesh, with the empty bands raised by HSE06's shift. Tauc's line is fitted where α is 30,000 to 200,000 per cm, and no gap is given where it ends well below the cells' lowest transitions. The index is at 633 nm, from ε∞ in a finite field, with that spectrum's dispersion.", "check_against_measurements": {"summary": "Against measurements on dense films and bulk glasses of oxides and oxynitrides, this method's mean error, and its root-mean-square error in a change, were: density 1% low and 5% (45 cases); Young's modulus 18% low and 21% (29 cases); index 1% high and 3% (34 cases); dielectric constant κ 3% low and 37% (76 cases); Tauc gap 13% low and 23% (31 cases, and 1 with no value). Over amorphous materials of all sorts, they were 1% high and 2% for 50 bond lengths, and 1% high and 13% for 53 coordination numbers. No formation energy or thermal conductivity was compared.", "properties": {"density": {"bar": "met", "least_change_taken_as_resolved": "12%"}, "Young's modulus": {"bar": "missed, with an error in a change of 21% (23% among films), against a bar of 11% and 64% for predicting no change", "least_change_taken_as_resolved": "26%"}, "refractive index": {"bar": "missed, with an error in a change of 4.1% among films, against a bar of 3.5% and 19% for predicting no change", "least_change_taken_as_resolved": "7%"}, "dielectric constant κ": {"bar": "missed, with an error in a change of 37% (45% among films), against a bar of 15% and 90% for predicting no change", "least_change_taken_as_resolved": "57%"}, "Tauc gap": {"bar": "missed, with an error in a change of 23%, against a bar of 9% and 39% for predicting no change", "least_change_taken_as_resolved": "26%"}, "mean bond length": {"bar": "missed, with an error in a change of 2.7% among films, against a bar of 2% and 22% for predicting no change", "least_change_taken_as_resolved": "4%"}, "mean coordination number": {"bar": "missed, with an error in a change of 13% (15% among films), against a bar of 10% and 69% for predicting no change", "least_change_taken_as_resolved": "17%"}}}, "atoms_in_the_cell": {"N": 4, "O": 58, "Si": 17, "Y": 20}, "density_g_per_cm3": 3.94, "youngs_modulus_gpa": 81.975, "mean_coordination": 5.189, "mean_bond_length_angstrom": 2.071, "formation_energy_ev_per_atom": -3.322, "bulk_modulus_gpa": 72.052, "shear_modulus_gpa": 31.279, "failures": [], "structure_from_the_learned_potential": {"cubic_cell_side_angstrom": 11.103, "positions_angstrom": {"N": [[4.525, 0.278, 4.328], [8.121, 0.5, 10.443], [10.482, 9.572, 7.96], [3.32, 2.884, 4.279]], "O": [[10.62, 7.078, 8.793], [9.928, 2.59, 4.832], [4.716, 4.359, 7.081], [1.772, 5.66, 7.448], [2.26, 5.461, 5.012], [3.75, 7.252, 10.991], [10.698, 9.044, 10.655], [6.72, 3.461, 8.733], [1.321, 2.82, 9.634], [10.533, 5.233, 4.851], [8.368, 7.301, 7.093], [8.24, 6.615, 9.769], [1.998, 9.011, 1.233], [9.417, 4.963, 8.064], [8.146, 4.327, 4.204], [5.985, 9.195, 3.827], [3.793, 1.088, 1.49], [1.415, 2.875, 1.574], [9.883, 2.425, 0.47], [10.39, 5.398, 10.876], [10.935, 1.164, 2.418], [4.831, 8.522, 9.108], [2.029, 0.491, 10.543], [0.833, 1.009, 5.074], [3.899, 4.708, 0.988], [9.043, 6.987, 1.271], [5.118, 5.563, 9.274], [1.738, 0.743, 7.959], [4.222, 10.846, 8.383], [3.768, 1.625, 6.552], [0.86, 7.728, 5.83], [5.978, 2.314, 0.696], [6.301, 0.132, 2.249], [0.568, 3.089, 6.874], [1.913, 6.139, 1.591], [0.409, 7.961, 2.901], [1.732, 8.5, 9.242], [5.621, 9.252, 6.581], [8.066, 7.378, 3.901], [2.75, 10.188, 6.391], [7.105, 9.04, 11.004], [3.379, 7.41, 6.484], [4.103, 3.064, 9.286], [5.96, 2.412, 5.213], [5.506, 5.256, 4.058], [10.697, 0.833, 9.506], [2.136, 5.47, 10.145], [9.739, 9.459, 5.048], [6.164, 7.085, 1.562], [9.094, 10.227, 2.186], [10.229, 3.859, 2.61], [9.97, 0.87, 6.58], [5.373, 10.935, 10.949], [7.426, 11.041, 4.683], [1.995, 9.968, 3.725], [7.764, 4.828, 0.514], [6.768, 10.259, 8.68], [3.117, 7.674, 3.415]], "Si": [[10.906, 2.683, 1.7], [9.105, 6.516, 8.295], [2.004, 6.626, 6.101], [1.925, 8.615, 2.815], [5.202, 4.035, 8.648], [4.479, 1.84, 4.985], [3.156, 0.324, 7.297], [5.347, 9.672, 8.091], [5.361, 0.914, 1.143], [1.132, 1.236, 9.408], [2.954, 5.901, 0.39], [8.89, 5.896, 0.051], [6.036, 10.859, 3.845], [0.063, 8.64, 9.119], [10.965, 1.987, 5.963], [6.896, 10.5, 10.357], [9.74, 4.066, 4.154]], "Y": [[2.658, 3.689, 6.347], [0.2, 7.299, 0.825], [9.493, 0.259, 3.974], [3.468, 5.174, 3.249], [9.085, 0.019, 8.32], [0.319, 4.669, 8.912], [0.528, 10.008, 6.18], [10.246, 7.291, 4.488], [7.733, 2.771, 10.63], [6.506, 4.307, 5.747], [7.595, 8.774, 5.551], [3.082, 2.796, 0.031], [10.062, 0.048, 0.48], [3.312, 6.802, 8.681], [7.147, 5.592, 2.679], [6.029, 7.08, 10.576], [2.211, 1.14, 3.184], [7.519, 8.733, 2.085], [3.117, 9.653, 10.622], [3.933, 9.071, 4.933]]}}, "structure_relaxed_by_dft": {"cubic_cell_side_angstrom": 11.094, "positions_angstrom": {"N": [[4.519, 0.286, 4.324], [8.12, 0.489, 10.451], [10.475, 9.583, 7.95], [3.335, 2.896, 4.274]], "O": [[10.588, 7.071, 8.774], [9.943, 2.596, 4.818], [4.716, 4.374, 7.075], [1.762, 5.664, 7.444], [2.255, 5.441, 5.01], [3.741, 7.252, 10.983], [10.681, 9.039, 10.643], [6.713, 3.445, 8.72], [1.34, 2.827, 9.642], [10.523, 5.245, 4.866], [8.323, 7.265, 7.086], [8.219, 6.592, 9.767], [2.013, 9.008, 1.231], [9.397, 4.933, 8.069], [8.145, 4.325, 4.203], [5.977, 9.191, 3.826], [3.781, 1.059, 1.462], [1.434, 2.899, 1.576], [9.882, 2.435, 0.48], [10.376, 5.381, 10.863], [10.944, 1.178, 2.423], [4.827, 8.504, 9.099], [1.943, 0.459, 10.549], [0.869, 1.026, 5.087], [3.921, 4.709, 0.975], [9.035, 6.981, 1.272], [5.116, 5.545, 9.283], [1.743, 0.759, 7.961], [4.221, 10.839, 8.385], [3.776, 1.63, 6.547], [0.866, 7.729, 5.807], [5.964, 2.307, 0.676], [6.291, 0.13, 2.239], [0.561, 3.091, 6.889], [1.911, 6.121, 1.592], [0.406, 7.954, 2.874], [1.72, 8.473, 9.237], [5.617, 9.24, 6.575], [8.055, 7.372, 3.9], [2.755, 10.185, 6.385], [7.114, 9.009, 10.992], [3.381, 7.398, 6.473], [4.085, 3.047, 9.256], [5.978, 2.405, 5.227], [5.5, 5.252, 4.074], [10.643, 0.909, 9.457], [2.14, 5.464, 10.135], [9.725, 9.452, 5.038], [6.139, 7.096, 1.588], [9.102, 10.23, 2.177], [10.239, 3.879, 2.613], [9.957, 0.862, 6.544], [5.373, 10.902, 10.932], [7.423, 11.035, 4.67], [1.975, 9.96, 3.733], [7.741, 4.818, 0.532], [6.767, 10.235, 8.676], [3.104, 7.666, 3.427]], "Si": [[10.914, 2.697, 1.703], [9.075, 6.491, 8.291], [2.001, 6.616, 6.089], [1.923, 8.611, 2.811], [5.195, 4.025, 8.641], [4.49, 1.848, 4.979], [3.157, 0.335, 7.294], [5.343, 9.659, 8.088], [5.353, 0.9, 1.122], [1.107, 1.251, 9.397], [2.957, 5.896, 0.391], [8.876, 5.88, 0.06], [6.026, 10.857, 3.838], [0.051, 8.63, 9.101], [10.965, 1.989, 5.961], [6.904, 10.472, 10.353], [9.742, 4.075, 4.156]], "Y": [[2.66, 3.68, 6.361], [0.208, 7.282, 0.803], [9.482, 0.268, 3.964], [3.462, 5.143, 3.252], [9.065, 0.031, 8.293], [0.321, 4.66, 8.902], [0.534, 10.005, 6.165], [10.239, 7.299, 4.467], [7.73, 2.764, 10.611], [6.515, 4.309, 5.757], [7.592, 8.767, 5.547], [3.089, 2.802, 0.036], [10.086, 0.05, 0.473], [3.316, 6.793, 8.668], [7.13, 5.594, 2.686], [6.01, 7.066, 10.59], [2.222, 1.132, 3.189], [7.517, 8.739, 2.082], [3.108, 9.648, 10.604], [3.934, 9.05, 4.935]]}}, "run_times": ["melt and quench on the learned potential PET-MAD-S 1.6 (with VASP's single points, to correct its pressure), 6 runs (99 to 102 atoms): 3,904 to 12,488 s each on 4 vCPUs (AMD EPYC, Intel Xeon).", "r²SCAN+rVV10 relaxation in VASP, 6 runs (99 to 102 atoms): 410 to 747 s each on 16 vCPUs (AMD EPYC).", "r²SCAN response to a field in VASP, 4 runs (99 to 102 atoms): 1,742 to 2,207 s each on 16 vCPUs (AMD EPYC).", "r²SCAN+rVV10 force constants in VASP, 4 runs (99 to 102 atoms): 668 to 1,056 s each on 16 vCPUs (AMD EPYC).", "r²SCAN+rVV10 elastic constants in VASP, 6 runs (99 to 102 atoms): 824 to 1,158 s each on 16 vCPUs (AMD EPYC, Intel Xeon).", "HSE06 levels in VASP, 4 runs (99 to 102 atoms): 247 to 306 s each on 16 vCPUs (AMD EPYC).", "r²SCAN optical spectrum in VASP, 4 runs (99 to 102 atoms): 865 to 1,136 s each on 16 vCPUs (AMD EPYC)."]}